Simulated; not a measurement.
{"formula": "La5MgCu4", "space_group": "P4/mmm", "property": "plasma frequency and Fermi velocity", "method": {"name": "r²SCAN", "program": "The DFT code and BoltzTraP2 26.3.1", "known_error": "In our tests on 28 metals, its plasma frequencies missed the measured ones by 13% in the median and were mostly too high, most of all in the magnets Fe and FeSn, at 1.7 and 2.6 times the measured."}, "notes": ["BoltzTraP2 interpolated the bands from 220 irreducible k-points. The sums over the Fermi surface are at 300 K, without spin–orbit coupling. The plasma frequency is Drude's, unscreened. All electrons are taken to have one mean free path λ, which isn't calculated. Correlations that make electrons heavier are left out."], "structure": {"cell": {"a": 3.668, "c": 19.105}, "sites": [["La", "1a", 0, 0, 0], ["La", "2g", 0, 0, 0.1905], ["La", "2g", 0, 0, 0.3761], ["Mg", "1d", 0.5, 0.5, 0.5], ["Cu", "2h", 0.5, 0.5, 0.0943], ["Cu", "2h", 0.5, 0.5, 0.2872]], "relaxed_in": "r²SCAN", "starting_structure": "a calculated one from the Alexandria database"}, "values": {"plasma_frequency_eV": 4.26, "rms_fermi_velocity_1e5_m_per_s": 4.58, "resistivity_times_mean_free_path_1e-16_ohm_m2": 13.6, "lowest_plasma_frequency_eV": 3.65, "highest_plasma_frequency_eV": 4.53, "resistivity_times_mean_free_path_along_best_axis_1e-16_ohm_m2": 11.9, "resistivity_times_mean_free_path_along_worst_axis_1e-16_ohm_m2": 19.4}, "ground_state": {"method": "r²SCAN", "program": "dft", "energy_above_hull_meV_per_atom": 48, "magnetic_order": "none"}, "notes_on_the_results": {"notes": ["The plasma frequency is 4.53 eV in the ab plane and 3.65 along c, with a root mean square of 4.26. On their own k-mesh, these sums have 0.85 states per eV and atom at the Fermi level.", "The resistivity times λ is 11.9 × 10⁻¹⁶ Ω m² in the ab plane and 19.4 along c, with a harmonic mean of 13.6."]}, "run_times": {"this_property": ["r²SCAN single point with band energies (10 atoms, 162 k-points, bands at 45 k-points): 25 s on 4 vCPUs (Intel Xeon).", "r²SCAN single point with band energies, 4 runs (10 atoms, 162 k-points): from 21 s (bands at 100 k-points) to 70 s (bands at 320 k-points) on 16 vCPUs, summing to 2.4 min.", "BoltzTraP2, band interpolation and Boltzmann transport, 3 runs (10 atoms): from 6 s (9 bands, 45 irreducible k-points) to 7 s (10 bands, 220 irreducible k-points) on 4 vCPUs (AMD EPYC), summing to 20 s.", "Together these used 42 vCPU-minutes."]}}